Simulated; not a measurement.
{"formula": "Y4CuAg2Al", "space_group": "R-3m", "property": "Bader charges", "method": {"name": "r²SCAN, with Bader's analysis of the density", "program": "our DFT code", "known_error": "In our tests on over 100 crystals, our DFT code's and VASP's mean charges of an element differed by 0.01 e in the median, and by about 0.3 e at most, in perchlorates, where our DFT code's match a calculation with all the electrons."}, "notes": ["A Bader charge is not an oxidation state: in a salt it's usually smaller, and in an alloy it also counts how the atoms share the space.", "Our own script averages the atoms' charges, and gives any maximum of the density on a bond between two like atoms of a non-metal or metalloid to those atoms.", "Electrons between the atoms, as in an electride, count as an atom's unless the density has a maximum there."], "values": {"mean_charges_e": {"Y": 1.53, "Cu": -1.64, "Ag": -1.57, "Al": -1.35}, "mean_basin_volumes_Å3": {"Y": 17.2, "Cu": 27.4, "Ag": 29.6, "Al": 29.6}}, "structure": {"cell": {"a": 5.083, "c": 24.807}, "sites": [["Y", "6c", 0, 0, 0.1204], ["Y", "6c", 0, 0, 0.3711], ["Cu", "3a", 0, 0, 0], ["Ag", "6c", 0, 0, 0.2446], ["Al", "3b", 0, 0, 0.5]], "relaxed_in": "r²SCAN", "starting_structure": "a calculated one from the Alexandria database"}, "ground_state": {"method": "r²SCAN", "program": "our DFT code", "energy_above_hull_meV_per_atom": 26, "magnetic_order": "none"}, "run_times": {"this_property": ["Our DFT code, r²SCAN single point with Bader charges (8 atoms, 500 k-points): 17 s on 4 vCPUs (AMD EPYC)."]}}